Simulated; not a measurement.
{"fragment": "CH3O", "formula": "CH3O", "covered_by": "(Cp)*, 4 in the cell, or 2.4 a nm²", "abbreviations": {"Cp": "cyclopentadienyl, C5H5"}, "face": "Mo(321)", "about": "Part of a network of reactions for the thermal atomic layer deposition of Mo on itself. The slab was cut from the crystal at rev-vdW-DF2's lattice (a = 3.149 Å), and is 8.2 Å thick, with its lowest 45% of atoms held. It has narrow (110) terraces, between close-packed steps. In rev-vdW-DF2's tests of this slab with Cl, CO and an adatom, a finer k-mesh than the energies' moved an energy of adsorption by up to 0.02 eV (0.9%), a wider cell (where the site was the same) by 0.010 eV (0.5%), and more held layers by 0.007 eV (0.4%), where the percentages are of those energies' mean size.", "method": "Plane-wave PAW DFT in our DFT code. rev-vdW-DF2 made the structures and vibrations, from starts that learned potentials proposed, and r²SCAN+rVV10, optB88-vdW and RPBE are single points on those structures. optB88-vdW is close kin to rev-vdW-DF2, so their agreement shows little. RPBE has no dispersion, so it binds large fragments too weakly, to the slab and to each other. A star marks what is adsorbed. Energies are electronic, with no zero-point energy unless they say so. PET-MAD ran with D3 dispersion. The slab is Mo99, with its lowest 45 atoms held, in a cell of 1.67 nm² by 25 Å, with a dipole correction. Its k-mesh is 2×2 shifted for structures and 2×2 shifted for energies, which are extrapolated from a Gaussian smearing of 0.2 eV. Each energy had a search for lower electronic states. rev-vdW-DF2's also tested for a magnet, and the other methods have spin only where it found one. In a bond or a structure the slab's atoms are marked (s) and the layer's (l), and z is from the slab's highest atom under the layer alone. Atoms count as bonded within 1.22 times the sum of their covalent radii plus 0.1 Å, and hollows of different stacking aren't told apart. Wavenumbers are with the slab held still, so by the reduced mass the stretch of a bond to one of its atoms is too low, by up to about half where that atom is much the lighter. The layer is held still too, so the stretch of a heavy atom's bond to one of its light atoms can be several times too low. The layer's copies are spectators, and whatever the equation names is added to them. Every structure has that same count, which stay whole on the slab but are arranged anew, and its energy is taken against the layer alone, as its own search arranged it, which needn't be the lowest way. What is added can squeeze the spectators into the rest of a small cell, which can cost more than on a wide face at this coverage. Only a metal atom that is added, bare or in a complex, may bond to spectators, and not if one of its ligands is their like. Any other bond to one counts as another species, and so as another step. Whether such a layer would form, or last at a process's temperature, isn't tested here.", "the_layer_alone_in_rev-vdW-DF2": {"copies_by_their_bonds": {"C to 1 Mo; C to 2 Mo (×4)": 2, "C to 1 Mo (×4); C to 2 Mo": 2}}, "known_errors": ["Against 9 binding energies of H, O and small molecules on Ru, Rh and Ir, derived from measurements, the mean absolute error was 0.33 eV (29% of the mean size) in rev-vdW-DF2, 0.49 (43%) in r²SCAN+rVV10, 0.33 (29%) in optB88-vdW and 0.29 (25%) in RPBE. In rev-vdW-DF2, all of them were too strong. RPBE's error is mostly that of NH₃ and two alkanes, which it binds too weakly or not at all. In rev-vdW-DF2, 7 differences between them of over 0.2 eV (0.61 on average) were 25% off, and 100% had the right sign. So rev-vdW-DF2 missed our pass mark (0.2 eV and 25%, with differences under 50% off and 85% right in sign). Trends between faces are barely tested. No measured case had a halogen, a precursor or a large ligand, or was on Mo or a compound.", "That check is of clean faces. Among spectators only two values were checked, water's binding among O on Ru and CO's barrier to burning among O on Rh (with 0.44 of a layer, against the measured 0.5), and the mean absolute error was 0.18 eV (20% of the mean size) in rev-vdW-DF2, 0.33 (37%) in r²SCAN+rVV10, 0.18 (21%) in optB88-vdW and 0.27 (30%) in RPBE. These are too few for a pass.", "A lower arrangement may exist. A fragment that is no step's reactant has seldom had such a start.", "Of 161 random states and tops on covered faces, a search twice as long from another seed found one lower by over 0.1 eV for 29 (18%), by 1.12 eV at most, and only a higher one for 25. It found one for 1 of the 2 that had none.", "In 14 random cases with no spin in the narrower cells, VASP's r²SCAN+rVV10 gave the saddles' heights over their two ends within 0.008 eV of this program's on average (1.0% of their mean size), and 0.04 eV at worst."], "search": "The learned potential PET-MAD relaxed 65 starts, and then 32 changes to the lowest. Some were set aside, as it bonded to a spectator (5 starts); it broke up (2 starts); a spectator broke up (2 starts). Another learned potential relaxed the lowest again. DFT relaxed 4 of the proposed structures.", "reaction": "CH4(g) + H2O(g) → CH3O* + 1.5 H2(g)", "its_energy_eV": {"covered": {"rev-vdW-DF2": -0.45, "r²SCAN+rVV10": -0.51, "optB88-vdW": -0.58, "RPBE": 0.49, "range": "1.07 eV, 211% of their mean size (0.13 eV without RPBE)", "signs": "differ, but only by RPBE's"}, "clean": {"rev-vdW-DF2": -0.82, "r²SCAN+rVV10": -0.89, "optB88-vdW": -0.92, "RPBE": -0.17}}, "rise_from_the_clean_face_eV": {"rev-vdW-DF2": 0.37, "r²SCAN+rVV10": 0.38, "optB88-vdW": 0.34, "RPBE": 0.66, "range": "0.32 eV, 73% of their mean size (0.04 eV without RPBE)", "signs": "agree"}, "in_rev-vdW-DF2": {"bonded": "O to 2 Mo", "bonded_on_the_clean_face": "O to 2 Mo", "bonds_to_the_slab_Å": {"O5–Mo(s)": [2.11, 2.12]}, "own_bonds_Å": {"C1–H2": 1.1, "C1–H3": 1.11, "C1–H4": 1.1, "C1–O5": 1.43}, "bader_charge_e": -0.63, "bader_charges_e": {"C1": 0.48, "H2": 0.0, "H3": 0.01, "H4": 0.01, "O5": -1.12}, "work_function_eV": {"the_layer_alone": 3.46, "with_it": 3.42}, "wavenumbers_cm-1": "108 181 194 203 358 377 988 1127 1139 1403 1429 1436 2864 2941 2963", "to_the_nearest_spectators_Å": ["H2–H(l) 2.05", "H3–H(l) 2.17", "O5–H(l) 2.44"], "structure_Å": "C1 0.00 0.00 2.21; H2 0.77 0.66 2.63; H3 -0.69 0.61 1.60; H4 -0.55 -0.47 3.04; O5 0.60 -1.01 1.41; Mo(s) -0.36 -2.01 -0.19; Mo(s) 2.02 -0.67 -0.13; H(l) 2.65 -0.14 2.48; H(l) -0.92 2.76 1.84; H(l) -0.72 -2.85 2.32"}, "notes": ["Some of the clean face's values are from a cell of another width."], "run_times": ["a search for a fragment's layers with the learned potential PET-MAD (189 atoms): 6,942 s on 16 vCPUs (AMD EPYC).", "anneals by molecular dynamics, and relaxations with a learned potential, and not DFT (139 atoms): 116 s on one shared H100.", "relaxations with a learned potential, and not DFT, 2 runs (139 to 144 atoms): 1 to 2 s each on one shared H100.", "rev-vdW-DF2 relaxation of a slab in our DFT code, 8 runs (139 to 144 atoms): 289 to 1,638 s each on 16 vCPUs (AMD EPYC, Intel Xeon).", "rev-vdW-DF2 single point on a slab in our DFT code, with a search for lower electronic states, 4 runs (139 to 144 atoms): 64 to 1,085 s each on 16 vCPUs (AMD EPYC, Intel Xeon).", "a search for a fragment's poses with the learned potential PET-MAD (104 atoms): 138 s on 16 vCPUs (Intel Xeon).", "a search for a fragment's poses among spectators with the learned potential PET-MAD (144 atoms): 581 s on 16 vCPUs (AMD EPYC).", "r²SCAN+rVV10 single point on a slab in our DFT code, with a search for lower electronic states, 2 runs (139 to 144 atoms): 346 to 489 s each on 16 vCPUs (AMD EPYC, Intel Xeon).", "optB88-vdW single point on a slab in our DFT code, with a search for lower electronic states, 2 runs (139 to 144 atoms): 95 to 99 s each on 16 vCPUs (Intel Xeon).", "RPBE single point on a slab in our DFT code, with a search for lower electronic states, 2 runs (139 to 144 atoms): 71 to 178 s each on 16 vCPUs (AMD EPYC, Intel Xeon).", "rev-vdW-DF2 force constants of an adsorbate by finite differences in our DFT code (144 atoms): 3,762 s on 16 vCPUs (Intel Xeon)."]}